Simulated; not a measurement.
{"material": "amorphous Sb₄₀Ge₂₄Se₃₆", "nominal_atomic_percent": {"Ge": 24.0, "Sb": 40.0, "Se": 36.0}, "how_its_cells_were_made": "A learned potential (a NEP) cooled 6 melts of about 100 atoms (starting temperature 1200 K) at 0.7 K/ps, under 0.3 GPa, and another, PET-MAD, annealed them. VASP, in r²SCAN+rVV10 without spin, then relaxed each glass's atoms and volume at 0 K. The melts were cooled under a load, which was chosen to bring six trial glasses near their measured densities. So fast a quench leaves more disorder than a real glass has, and the composition may really crystallise or unmix.", "cell": "Number 2 of 6. One cell's values scatter about the glass's.", "atoms_in_the_cell": {"Ge": 24, "Sb": 40, "Se": 36}, "structure": {"method": "A learned potential's quench, last relaxed in r²SCAN+rVV10 by our DFT code.", "cubic_cell_side_angstrom": 14.403, "positions_angstrom": {"Ge": [[4.17, 0.53, 6.8], [11.23, 8.78, 8.77], [0.48, 14.28, 0.27], [12.79, 13.68, 11.29], [9.67, 13.22, 12.76], [4.43, 7.62, 11.43], [6.26, 11.67, 10.29], [12.58, 3.25, 0.84], [13.07, 0.94, 1.69], [9.1, 1.21, 12.9], [13.87, 10.35, 6.67], [5.66, 12.93, 7.0], [8.05, 5.73, 0.75], [3.39, 1.14, 1.95], [10.58, 3.0, 13.8], [14.01, 5.42, 3.13], [1.95, 8.28, 13.18], [9.99, 4.0, 10.16], [13.95, 7.76, 3.85], [5.89, 3.04, 14.16], [8.95, 6.62, 12.92], [8.59, 9.07, 0.93], [13.68, 4.05, 5.16], [13.66, 7.93, 6.27]], "Sb": [[7.47, 10.41, 7.75], [7.73, 2.39, 6.92], [11.05, 12.04, 0.42], [2.72, 12.92, 1.77], [13.7, 14.27, 6.73], [1.01, 2.61, 8.75], [3.53, 12.19, 10.08], [13.72, 12.19, 4.72], [10.52, 1.74, 4.87], [7.72, 4.3, 4.69], [10.85, 0.27, 7.34], [1.62, 4.18, 6.42], [4.91, 3.76, 4.19], [0.0, 10.03, 1.41], [2.5, 3.9, 10.91], [8.29, 8.72, 5.44], [5.62, 12.17, 2.05], [7.63, 7.35, 10.62], [0.88, 1.56, 12.53], [1.62, 4.78, 1.42], [6.72, 4.22, 11.89], [4.85, 5.29, 9.96], [0.94, 10.84, 10.26], [3.09, 13.9, 12.32], [12.12, 3.51, 8.56], [1.1, 6.66, 7.8], [4.92, 3.08, 7.0], [8.13, 2.09, 10.56], [2.25, 12.39, 4.62], [4.21, 9.26, 5.89], [9.05, 9.77, 10.05], [4.29, 1.55, 10.65], [13.75, 5.6, 9.82], [11.07, 4.36, 6.01], [7.49, 14.21, 5.41], [13.28, 1.53, 4.32], [4.64, 9.47, 1.3], [7.46, 11.75, 12.72], [7.58, 1.18, 0.72], [6.73, 6.41, 6.45]], "Se": [[9.12, 3.61, 1.28], [5.96, 13.47, 14.11], [5.4, 1.36, 3.21], [13.56, 12.65, 13.37], [10.93, 14.21, 1.87], [5.28, 8.92, 8.21], [1.96, 8.12, 10.8], [14.34, 4.24, 13.93], [8.8, 11.21, 1.85], [10.24, 8.57, 13.69], [6.55, 13.8, 9.17], [2.36, 0.51, 5.23], [11.37, 7.45, 6.76], [6.28, 10.07, 4.48], [6.55, 8.7, 14.09], [4.54, 6.82, 5.09], [1.59, 10.64, 7.76], [2.74, 0.45, 8.79], [12.15, 10.91, 8.18], [9.04, 5.87, 9.0], [1.57, 2.51, 2.73], [12.47, 7.75, 10.52], [1.56, 8.98, 3.27], [2.9, 10.38, 13.89], [8.6, 7.27, 2.54], [9.46, 12.71, 6.33], [12.78, 1.61, 11.63], [12.33, 9.1, 2.74], [10.78, 4.98, 12.32], [5.8, 5.02, 1.13], [10.72, 12.73, 10.69], [3.52, 6.62, 13.62], [14.34, 13.36, 9.57], [3.6, 2.4, 14.27], [11.85, 5.09, 2.2], [14.23, 8.0, 14.2]]}}, "density": {"method": "The volume that VASP's r²SCAN+rVV10 gave after the learned potential's quench.", "known_error": "It was about 4% under the measured density in 32 chalcogenide glasses and films.", "g_per_cm3": 5.26}, "thermal_conductivity": {"method": "Calculated by the harmonic theory of Allen and Feldman, in r²SCAN+rVV10 without spin, by our plane-wave PAW DFT code. That relaxed the cell's atoms again at its volume, to 0.003 eV/Å, and found its force constants by perturbation theory, at 300 eV and Γ. They were interpolated to 4×4×4 wavevectors. The long-ranged forces of the Born charges are left out in this cell, and the levels there are smeared by 0.05 eV. A mode's diffusivity sums its couplings to the others by the heat flux, and we gave that sum's delta function a Gaussian's standard deviation of 0.37 meV, which is four spacings of the lower half of the modes. The modes have Bose–Einstein statistics, and the structure is frozen at every temperature. Anharmonicity, the long free paths of sound waves, any electrons' heat and a film's interfaces are left out.", "known_error": "It usually reads low, and it failed its check on changes. For about 35 chalcogenide glasses and films at room temperature, it gave a median of about 0.75 of the measured value, and 0.6 to 1.15 for eight in ten. Most bulk selenides read about 0.7, as did Ge₂Sb₂Te₅, the best-measured film, while one laboratory's films and two Te-rich glasses mostly read high. It followed the changes among bulk Ge–Ga–Se glasses, but among like tellurides it did worse than assuming none. Other temperatures are unchecked, and many such glasses soften or crystallise below 600 K.", "at_300_k_w_per_m_k": 0.149, "along_x_y_and_z_at_300_k_w_per_m_k": [0.147, 0.165, 0.134], "by_temperature_w_per_m_k": {"100 K": 0.138, "150 K": 0.144, "200 K": 0.147, "250 K": 0.148, "300 K": 0.149, "400 K": 0.15, "500 K": 0.15, "600 K": 0.15}, "notes_on_the_results": {"cautions": ["Its response to a field was very uneven, or off by over 10% by the program's estimate, so it was run again without the field."]}}, "run_times": ["r²SCAN+rVV10 relaxation, perturbation theory with a field and Allen–Feldman sums in our DFT code (100 atoms): 1,113 s on 16 vCPUs (AMD EPYC).", "r²SCAN+rVV10 relaxation, perturbation theory and Allen–Feldman sums in our DFT code (100 atoms): 956 s on 16 vCPUs (AMD EPYC)."]}